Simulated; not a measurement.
{"formula": "K6SrI8", "space_group": "Fm-3m", "property": "orbital make-up of the electronic states", "method": {"name": "r²SCAN+rVV10, with Löwdin's projections of the states", "program": "our DFT code", "known_error": "In our tests on 61 crystals, our DFT code and VASP agreed within 0.05 eV on a centre and 1 point on a share nine times in ten, but another choice of orbitals often changes a share by 10 to 60% of itself, and typically moves a centre by 0.1 eV, or by 0.3 for an early metal's d and 0.7 for a metal's p."}, "notes": ["Our DFT code projects the states on free atoms' orbitals, made orthogonal by Löwdin's method, and our own script averages over energy, so counts and shares are approximate.", "A shell's centre is the mean energy of the middle 80% of its filled states, over all its element's atoms, and its marks are the means around their 10% and 90% points. Its count includes its share of the bonds, so a formally empty shell has one too.", "Energies are from the valence-band top, and states are counted down to −17 eV. A shell may have gaps between its marks, so its centre is a mean and needn't be a level. Weight in a distant band can pull a mark far out, and the centre too.", "The shares of the highest filled and the lowest empty state are means over any states that are degenerate with them. Those within 0.3 eV can differ, since a flatter band nearby can outweigh that state.", "The empty d shell of Sr is projected on for the shares, and not for the counts.", "The d shell of Sr is wide enough to take in part of the neighbours' states, so its weight in the filled states can be too high.", "These states are calculated without spin–orbit coupling, which would split I 5p.", "The remaining notes are on the crystal's structure and ground state.", "The gap of a halide in r²SCAN+rVV10 is typically 25 to 35% too narrow, by our tests.", "With spin–orbit coupling a gap in r²SCAN+rVV10 is usually too narrow, so it needn't be nearer the real one than the gap without."], "caution": "Some of these results are doubtful; see the notes after them.", "structure": {"cell": {"a": 13.969}, "sites": [["K", "24d", 0, 0.25, 0.25], ["Sr", "4a", 0, 0, 0], ["I", "8c", 0.25, 0.25, 0.25], ["I", "24e", 0.2358, 0, 0]], "relaxed_in": "r²SCAN+rVV10", "starting_structure": "a calculated one from the Alexandria database"}, "values": {"filled_shells": {"K 3p": {"electrons_per_atom": 6.0, "centre_eV": -12.25, "lower_mark_eV": -12.3, "upper_mark_eV": -12.2}, "I 5p": {"electrons_per_atom": 5.7, "centre_eV": -0.62, "lower_mark_eV": -1.2, "upper_mark_eV": -0.2}}, "shares_within_0.3_eV_of_the_valence_band_top_percent": {"I 5p": 99, "the rest": 1}, "shares_within_0.3_eV_of_the_conduction_band_bottom_percent": {"I 5p": 3, "the rest": 97}, "shares_of_the_highest_filled_state_percent": {"I 5p": 99, "the rest": 1}, "shares_of_the_lowest_empty_state_percent": {"I 5p": 1, "the rest": 99}}, "ground_state": {"method": "r²SCAN+rVV10", "program": "our DFT code", "energy_above_hull_meV_per_atom": 9, "magnetic_order": "none"}, "notes_on_the_results": {"notes": ["The highest energy at which K 3p holds most of the states is −12.18 eV, and the next band begins 1.25 eV above that.", "The rest of the states lies in shells that aren't named, such as most elements' outer s, or in no orbital, as between the atoms. At the conduction-band bottom it is so large that the named shells are a poor description. Most metals' empty p shells aren't projected on, so their neighbours' counts and shares take in part of that weight."]}, "run_times": {"this_property": ["Our DFT code, r²SCAN+rVV10 single point with density of states, 2 runs (15 atoms, 3×3×3 k-mesh, 7×7×7 k-mesh for the density of states): 21 to 25 s each on 16 vCPUs (Intel Xeon).", "Of these, the runs added for the analysis of the shells (methods run: r²SCAN+rVV10) used 5.6 vCPU-minutes.", "Of these, the runs added for the analysis of the band edges (methods run: r²SCAN+rVV10) used 6.7 vCPU-minutes.", "A calculation may also rest on runs that weren't added for it."]}}